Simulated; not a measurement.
{"formula": "KPaS2", "space_group": "R-3m", "property": "Bader charges", "method": {"name": "r²SCAN+rVV10, with Bader's analysis of the density", "program": "our DFT code", "known_error": "In our tests on over 100 crystals, our DFT code's and VASP's mean charges of an element differed by 0.01 e in the median, and by about 0.3 e at most, in perchlorates, where our DFT code's match a calculation with all the electrons."}, "notes": ["A Bader charge is not an oxidation state: in a salt it's usually smaller, and in an alloy it also counts how the atoms share the space.", "Our own script averages the atoms' charges, and gives any maximum of the density on a bond between two like atoms of a non-metal or metalloid to those atoms.", "Electrons between the atoms, as in an electride, count as an atom's unless the density has a maximum there.", "The values leave out spin–orbit coupling.", "The remaining notes are on the crystal's structure and ground state.", "Few compounds of Pa have been made, so a missing competing phase is likelier than usual.", "A partly filled 5f shell has several states in r²SCAN, and a calculation can end in one that is up to 0.1 eV per atom above the lowest, with another gap and another ranking of the magnetic orders.", "r²SCAN puts the filled 5f levels of protactinium too high and the empty ones too low, which can close a gap.", "r²SCAN+rVV10 can give a metal moments that are too large, or that the real one lacks, and can choose the wrong order."], "caution": "The crystal's structure or ground state is in some doubt; see the notes after the results.", "structure": {"cell": {"a": 3.984, "c": 22.414}, "sites": [["K", "3a", 0, 0, 0], ["Pa", "3b", 0, 0, 0.5], ["S", "6c", 0, 0, 0.2378]], "relaxed_in": "r²SCAN+rVV10", "starting_structure": "a calculated one from the Open Quantum Materials Database"}, "values": {"mean_charges_e": {"K": 0.79, "Pa": 1.96, "S": -1.37}, "mean_basin_volumes_Å3": {"K": 20.3, "Pa": 21.6, "S": 30.4}}, "ground_state": {"method": "r²SCAN+rVV10", "program": "our DFT code", "energy_above_hull_meV_per_atom": 70, "magnetic_order": "antiferromagnetic"}, "notes_on_the_results": {"notes": ["The remaining notes are on the crystal's structure and ground state.", "The ground state's moments on protactinium are the spins alone, without the orbital moments that spin–orbit coupling brings. The real moments on protactinium, and their order, may be quite different, or they may vanish.", "A distortion to a lower symmetry strains the crystal by up to 1.1%, which is averaged out in the structure that is given."]}, "run_times": {"this_property": ["Our DFT code, r²SCAN+rVV10 single point with Bader charges (8 atoms, 507 k-points, spin-polarised): 91 s on 16 vCPUs (Intel Xeon)."]}}